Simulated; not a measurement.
{"formula": "RbIrPbH6", "space_group": "P3m1", "property": "Mössbauer parameters", "of": {"nucleus": "193Ir"}, "method": {"name": "r²SCAN", "program": "dft", "known_error": "These runs use's own PAW data, which differ from the ground state's."}, "notes": ["Spin–orbit coupling is left out, which can move the gradients at and beside Ir and Pb. In our tests it moved some heavy elements' by next to nothing, and Bi's in Bi₂Se₃ by over half.", "The remaining notes are on the crystal's structure and ground state.", "The gap in r²SCAN is typically 20 to 30% too narrow, by our tests.", "With spin–orbit coupling a gap in r²SCAN is usually too narrow, so it needn't be nearer the real one than the gap without."], "values": {"sites": {"Ir": {"isomer_shift_mm_per_s": 0.48, "quadrupole_splitting_mm_per_s": -1.23, "Vzz_1e21_V_per_m2": -7.95, "asymmetry": 0, "Vzz_axis": "along c"}}}, "structure": {"cell": {"a": 5.137, "c": 5.648}, "sites": [["Rb", "1a", 0, 0, 0], ["Ir", "1b", "1/3", "2/3", 0.3957], ["Pb", "1c", "2/3", "1/3", 0.5318], ["H", "3d", 0.1779, 0.8221, 0.5567], ["H", "3d", 0.4818, 0.5182, 0.211]], "relaxed_in": "r²SCAN", "starting_structure": "a calculated one from the Alexandria database"}, "ground_state": {"method": "r²SCAN", "program": "dft", "energy_above_hull_meV_per_atom": 28, "magnetic_order": "none"}, "notes_on_the_results": {"notes": ["The parameters are for atoms at rest. Velocities are for the γ ray of 73 keV. The splitting has the sign of eQVzz, for the ground level's tabulated quadrupole moment Q of +751 mb (Stone, IAEA, INDC(NDS)-0833, 2021).", "By Löwdin's projections in the DFT code, Ir's d orbitals hold 8.01 electrons, and dxy + dx²−y² − (dxz + dyz)/2 − dz² is −0.08, with z along the axis of Vzz. These counts move charge from anions to cations, so they compare only between sites with like neighbours, and to about 0.03 electron. A positive imbalance makes Vzz more positive, but uneven p orbitals, which aren't counted, often outweigh it.", "The isomer shift is against Ir metal, from the density at the nucleus by a straight line that is fitted to the measured shifts of 7 sites. So few sites make the known error itself unsure, and five of them are complex ions, which we calculated in salts of our own choice.", "The remaining notes are on the crystal's structure and ground state.", "The crystal lies 28 meV per atom above another structure of this formula, one from our own calculations in space group P4/nmm."]}, "run_times": {"this_property": ["r²SCAN single point with electric field gradients (9 atoms, 448 k-points): 10 s on 4 vCPUs (Intel Xeon).", "r²SCAN single point (9 atoms, 448 k-points): 19 s on 4 vCPUs (Intel Xeon).", "Together these used 1.9 vCPU-minutes."]}}